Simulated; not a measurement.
{"formula": "Lu3PtAl3Si2", "space_group": "P-62m", "property": "electric field gradients and quadrupole couplings", "method": {"name": "r²SCAN", "program": "dft", "known_error": "These runs use's own PAW data, which differ from the ground state's."}, "notes": ["The gradients are for atoms at rest. Vzz is the tensor's principal value of largest size. A coupling is the size of eQVzz/h, for the isotope's tabulated quadrupole moment Q (Stone, IAEA, INDC(NDS)-0833, 2021).", "Spin–orbit coupling is left out, which can move the gradients at and beside Lu and Pt. In our tests it moved some heavy elements' by next to nothing, and Bi's in Bi₂Se₃ by over half.", "We haven't compared a gradient at Pt with measurement, so the known error doesn't cover it."], "caution": "Some of these results are doubtful; see the notes after them.", "values": {"sites": {"Lu": {"Vzz_1e21_V_per_m2": 4.36, "asymmetry": 0.11, "isotope": "175Lu", "quadrupole_coupling_size_MHz": 368, "highest_NQR_line_MHz": 78.7}, "Pt": {"Vzz_1e21_V_per_m2": -1.84, "asymmetry": 0.0, "Vzz_axis": "along c"}, "Al": {"Vzz_1e21_V_per_m2": -1.61, "asymmetry": 0.38, "isotope": "27Al", "quadrupole_coupling_size_MHz": 5.71, "highest_NQR_line_MHz": 1.67}, "Si": {"Vzz_1e21_V_per_m2": -3.2, "asymmetry": 0.0}}}, "structure": {"cell": {"a": 6.752, "c": 4.152}, "sites": [["Lu", "3f", 0.4189, 0, 0], ["Pt", "1a", 0, 0, 0], ["Al", "3g", 0.7613, 0, 0.5], ["Si", "2d", "1/3", "2/3", 0.5]], "relaxed_in": "r²SCAN", "starting_structure": "a calculated one from the Open Quantum Materials Database"}, "ground_state": {"method": "r²SCAN", "program": "dft", "energy_above_hull_meV_per_atom": 0, "magnetic_order": "none"}, "notes_on_the_results": {"notes": ["At Pt, a coarser mesh of k-points changes the gradient by 11%.", "By Löwdin's projections in the DFT code, Pt's d orbitals hold 8.94 electrons, and dxy + dx²−y² − (dxz + dyz)/2 − dz² is +0.07, with z along the axis of Vzz. These counts move charge from anions to cations, so they compare only between sites with like neighbours, and to about 0.03 electron. A positive imbalance makes Vzz more positive, but uneven p orbitals, which aren't counted, often outweigh it.", "The gradient at Pt is what is left of large parts that cancel.", "At Lu, Al and Si, a coarser mesh of k-points may change the gradient by up to a quarter, or by 0.04 × 10²¹ V/m² where it is small."]}, "run_times": {"this_property": ["r²SCAN single point with electric field gradients (9 atoms, 2,880 k-points): 2.5 min on 4 vCPUs (Intel Xeon).", "r²SCAN single point with electric field gradients on a coarser k-mesh as a check (9 atoms, 1,500 k-points): 1.8 min on 4 vCPUs (Intel Xeon).", "r²SCAN single point (9 atoms, 768 k-points): 58 s on 4 vCPUs (Intel Xeon).", "Together these used 21 vCPU-minutes."]}}